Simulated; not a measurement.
{"formula": "Cr23C6", "space_group": "Fm-3m", "property": "a calculation that gave no result", "of": {"calculation": "the phonons' Boltzmann equation", "settings": {"functional": "r2SCAN", "temperature": 300, "grain": 100}}, "method": {"name": "the phonons' Boltzmann equation, for the crystal as relaxed in r²SCAN", "program": "dft"}, "notes": ["The remaining notes are on the crystal's structure and ground state.", "r²SCAN puts the magnetic metals Cr, Fe and Co too low in energy beside many of their compounds, so one that has been made can seem unstable, most of all where that element is among its competing phases.", "r²SCAN can give a metal moments that are too large, or that the real one lacks, and can choose the wrong order."], "caution": "The crystal's structure or ground state is in some doubt; see the notes after the results.", "structure": {"cell": {"a": 10.715}, "sites": [["Cr", "4a", 0, 0, 0], ["Cr", "8c", 0.25, 0.25, 0.25], ["Cr", "32f", 0.3824, 0.3824, 0.3824], ["Cr", "48h", 0, 0.17, 0.17], ["C", "24e", 0.2733, 0, 0]], "relaxed_in": "r²SCAN", "starting_structure": "a measured one from the Crystallography Open Database"}, "ground_state": {"method": "r²SCAN", "program": "dft", "energy_above_hull_meV_per_atom": 95, "magnetic_order": "ferrimagnetic", "kind_of_order_is_decided_in_this_method": false}, "notes_on_the_results": {"notes": ["The conductivity isn't settled, since the calculation of too many of the first displaced supercells failed.", "The remaining notes are on the crystal's structure and ground state.", "The magnetic order is undecided, since most of the net moment is that of Cr spins, alone or in chains or layers, on which the other spins' couplings largely cancel, and no order was obtained that differs only in that these alternate.", "In its magnetic order, a distortion strains the crystal by up to 0.3% and shifts atoms by up to 0.07 Å, which is averaged out in the structure that is given."]}, "run_times": {"this_calculation": ["Drawing of randomly displaced supercells: 2 s on 4 vCPUs (AMD EPYC).", "r²SCAN single point, with its SCF unconverged, 4 runs (145 atoms, 16 k-points, spin-polarised): 86 min to 3.7 h each on 32 vCPUs (AMD EPYC), summing to 9.3 h.", "r²SCAN single point, with its SCF unconverged, 4 runs (87 atoms, 32 k-points, spin-polarised): 80 min to 4.2 h each on 16 vCPUs (AMD EPYC), summing to 10 h.", "r²SCAN single point, out of memory, 4 runs (spin-polarised): from 3 s to 10 s (both of those: 145 atoms, 16 k-points) on 32 vCPUs (AMD EPYC), summing to 22 s.", "Together these used 464 vCPU-hours."]}}